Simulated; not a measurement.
{"formula": "Ca3Ir2C", "space_group": "C2/c", "property": "band gap", "method": {"name": "HSE06, without phonons or spin–orbit coupling", "program": "dft", "known_error": "In our tests HSE06 closed several narrow gaps, of up to 0.3 eV, and an optical one of 0.75 eV. A zero can also be false where the real crystal has a lower symmetry."}, "structure": {"cell": {"a": 8.985, "b": 8.305, "c": 7.052, "beta": 103.4}, "sites": [["Ca", "4e", 0, 0.1099, 0.25], ["Ca", "8f", 0.1728, 0.4304, 0.9812], ["Ir", "8f", 0.1664, 0.2281, 0.6305], ["C", "4e", 0, 0.7855, 0.25]], "relaxed_in": "r²SCAN", "starting_structure": "a calculated one from the Alexandria database"}, "values": {"band_gap_eV": 0.0, "band_gap_with_spin_orbit_eV": null}, "ground_state": {"method": "r²SCAN", "program": "dft", "energy_above_hull_meV_per_atom": 0, "band_gap_eV": 0.0, "band_gap_with_spin_orbit_eV": 0.0, "magnetic_order": "none"}, "notes_on_the_results": {"notes": ["HSE06 with spin–orbit coupling wasn't run, since so plain a metal would have no gap with it either."]}, "run_times": {"this_property": ["HSE06 single point with band energies (12 atoms, 75 k-points, bands at 15 k-points): 50 s on 16 vCPUs (AMD EPYC)."]}}